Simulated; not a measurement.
{"formula": "KErCl4", "space_group": "C2/c", "property": "effective masses", "method": {"name": "r²SCAN+rVV10 without spin–orbit coupling or phonons, as the bare bands' conductivity masses, averaged over each edge's carriers at 300 K", "program": "Our DFT code and BoltzTraP2 26.3.1"}, "notes": ["A carrier's mass is the harmonic mean over directions.", "The distance to the next band is the least at one k-point, among the states within 0.1 eV of the edge.", "Real 4f levels, which are left out, can lie within the gap, and then take the place of a band edge.", "Values are capped at 50 mₑ. A heavier mass is only rough, and the interpolation's noise can make it far too light.", "Coordinates of k are in the reciprocal axes of the conventional cell.", "The remaining notes are on the crystal's structure and ground state.", "Er is calculated as trivalent, with its 4f electrons held in the core, so their moment and levels are left out. Its PAW file is pslibrary's, regenerated with an added f projector that was set by agreement with VASP.", "The gap in r²SCAN+rVV10 is usually too narrow, but the 4f levels that are left out, above all Pr's and Tb's, can really lie inside a wide gap, and make the real one narrower still."], "caution": "Some of these results are doubtful; see the notes after them.", "values": {"electron_mass_mₑ": 3.2, "electron_masses_by_direction_mₑ": {"at 3° from c": 1.4, "at 3° from the normal to the bc plane": 8.0, "along b": 9.0}, "electron_density_of_states_mass_mₑ": 6.0, "effective_density_of_conduction_states_at_300_K_per_cm3": 3.7e+20, "conduction_bottom_at": "near k = (0.24, 1, −0.42)", "distance_to_the_next_conduction_band_eV": 0.0, "hole_mass_mₑ": 3.2, "hole_masses_by_direction_mₑ": {"along a": 1.1, "along b": "over 50", "normal to the ab plane": "over 50"}, "hole_density_of_states_mass_mₑ": 12, "effective_density_of_valence_states_at_300_K_per_cm3": 9.9e+20, "valence_top_at": "Γ", "distance_to_the_next_valence_band_eV": 0.0}, "structure": {"cell": {"a": 7.446, "b": 17.299, "c": 6.343, "beta": 110.94}, "sites": [["K", "4e", 0, 0.1828, 0.25], ["Er", "4e", 0, 0.4294, 0.25], ["Cl", "8f", 0.2073, 0.4535, 0.6744], ["Cl", "8f", 0.2382, 0.3288, 0.2256]], "relaxed_in": "r²SCAN+rVV10", "starting_structure": "a calculated one from the Alexandria database"}, "ground_state": {"method": "r²SCAN+rVV10", "program": "our DFT code", "energy_above_hull_meV_per_atom": 54, "magnetic_order_without_4f_moments": "none"}, "notes_on_the_results": {"notes": ["Holes, whose edge lies at Γ: 1.08 mₑ along a, 58 along b and 120 normal to the ab plane, with a harmonic mean of 3.15. Their density-of-states mass, with all bands and valleys, is 11.6 mₑ. At the edge's own wavevector, the next band lies 0.03 eV lower. Among the states within 0.1 eV of the edge, that vertical distance falls to zero.", "The remaining notes are on the crystal's structure and ground state.", "Another structure of this formula, one built by analogy with a form of NaErCl₄, in space group P2/c, lies 9 meV per atom below the crystal."], "on_the_method": {"known_error": "We have no test on bands as narrow as its electrons' and holes', whose masses depend strongly on the functional, and whose real carriers often hop as small polarons."}}, "run_times": {"this_property": ["Our DFT code, r²SCAN+rVV10 single point with band energies, 5 runs (12 atoms, 24 k-points): from 9 s (bands at 54 k-points) to 39 s (bands at 320 k-points) on 16 vCPUs (Intel Xeon), summing to 1.8 min.", "Our DFT code, r²SCAN+rVV10 single point with band energies, 2 runs (12 atoms, 24 k-points): 17 s (bands at 2 k-points) and 21 s (bands at 9 k-points) on 4 vCPUs (Intel Xeon).", "BoltzTraP2, band interpolation and Boltzmann transport (12 atoms, 10 bands, 571 irreducible k-points): 31 s on 4 vCPUs (AMD EPYC).", "Together these used 33 vCPU-minutes."]}}